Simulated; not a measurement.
{"kind": "the pinning of a ferroelectric domain wall by a point defect", "material": "AlN", "phase": "wurtzite (P6₃mc), whose non-polar parent has flat hexagonal layers. That phase is assumed, and needn't be the stable one, nor switch in practice", "condition": "on its own relaxed lattice", "wall": "180° wall on (11-20), the armchair inversion boundary", "defect": "Ge in place of Al, with a charge of +1", "site": "at (0.333, 0.667, 0) of the non-polar parent's cell", "method": "Plane-wave PAW DFT at 0 K, with no applied field and no zero-point energy, in our DFT code, whose builds are named with the runs below. The main method is r²SCAN+rVV10, on whose forces the structures were relaxed. The periodic cell has 240 sites and two walls, and is 23 Å long. Its vectors are held at the clean cell's, midway through a step. The defect repeats every 9.9 Å along the wall, one to 107 Å², and every energy is for that area. A uniform background balances its charge, with no correction. Its images make a charged sheet, whose field can attract a wall that is more polarisable than a domain. One wall was put at 6 places, 1.6 Å apart. At each, the defect began on its own site, wherever the switching had carried that, and its diffusion wasn't searched. Deep in a domain the defect lies 7.0 Å or more from either wall. Each time DFT relaxed it, the learned potential PET-MAD then relaxed 11 shaken copies, and DFT tried the lowest other forms that it found, and those from the wall's other places, if any. A wall's stated distance leaves out any slide or lean of under a fifth of a step. At its lowest place, the host's moves and any empty site count from a clean cell whose wall lies only about there, which can shift them by 0.1 Å or more. A climbing elastic band joins each place to the next. It began on the clean wall's path, and on another too where PET-MAD found a lower one from other orders of the moving rows. The wall was held flat, so that all the rows of atoms in one plane reverse together, and PET-MAD proposed the band's steps. A wall that moves row by row meets lower barriers. The values in r²SCAN, PBEsol, LDA and HSE06 are single points on the main method's structures, stretched to each one's own lattice, which tend to agree better than separate relaxations would. VASP 6.6.1 repeated the main method's points, with its own PAW potentials at 600 eV, and a roughly converged run put another spin state of one structure 4.8 eV higher. Our DFT code's energies are on a shifted 2×2×1 k-mesh, at a cutoff of 540 eV (510 in HSE06). Its search for lower electronic states was on for each of those points, which were closed shells, without spin.", "numerical_checks": "For 55 cases in AlN, GaN and ZnO, a cell of 1.5 or 2 times the area, with longer columns, changed 54 bindings by 0.012 eV on average (7% of their mean size, and 0.15 eV at most, though some under 0.04 eV rose by half or more), and one by 0.22 eV, or 46% (GaN's N vacancy with a charge of +3, which took another form in the wider cell). But the barrier through the defect, less the clean wall's, fell in 46 of the 47 that have one, on average by about 100% of its mean size, and in nine enough to change its sign. For three defects in PbTiO₃, at 2.25 times the area, those two changes were 27% and 87%. For six at HfO₂'s Pbca wall, at twice the area, they were 7% and 104%, and for a charged vacancy the second changed sign. At another of HfO₂'s (010) walls three bindings fell by 8 to 38%, most for a charged vacancy that had held the wall partway through a step. So barriers, and such bindings, hold only for the cell that is named. Other walls of fluorites, and the niobates, hadn't been compared so. In 16 cases VASP's bindings on the same structures differed by 4% on average. Three times as many shaken copies changed none of 15 defects in AlN, HfO₂ and PbTiO₃ by over 1 meV, but shakes can miss a lower form altogether. Only fluorites can have had such starts, and the method says if they did. ", "series": ["The 180° wall on (11-20), the armchair inversion boundary, in AlN, on its own relaxed lattice, with a defect at (0.333, 0.667, 0) of the non-polar parent's cell, in a supercell of 240 sites, changing the defect"], "lab_check": "No measured barrier or binding energy was found, nor any directly measured wall energy, so those are unchecked. The main method met five of six marks on walls' structure and gap, which were set beforehand. At GaN's (10-10) wall one domain's Ga layers lie 7.5 pm along c from the other's N layers, against a measured 8 ± 1 (7% less), and the wall expands by 4.7 pm, against 0 ± 4, which is the miss (1.7% of the planes' spacing; Labat et al., doi:10.1021/acsnano.5b03857). That plane is lower than (11-20), as is seen. The gap there is unchanged within 0.4%, where luminescence suggests a fall of 0.55% (arXiv:1607.04036). That met its mark only barely, so small changes of a gap shouldn't be trusted. In GaN with 31% Sc, the steps between facing columns are 2% larger for the metals, and 15% smaller for N, than those imaged in a film that its authors modelled at that share (arXiv:2312.08645).", "frame": "The wall lies in the xy plane, with the domain A above it and B below, and a step moves it upwards, so that B grows. From the non-polar parent, A's cations are shifted against its anions towards +x, and B's towards −x, and at a 90° wall both towards +z as well. A row is a line of atoms along x.", "meanings": "The binding energy is how far the lowest of the wall's places lies below the defect deep in the domain that it prefers. It's about zero or negative for a defect that repels the wall. The highest climb is the largest rise from any place to a later one as the wall passes, where steps beyond those calculated are taken to have the clean barrier.", "binding_energy_eV": {"r²SCAN+rVV10": -0.012, "r²SCAN": -0.012, "PBEsol": -0.009, "LDA": -0.009, "HSE06": -0.008, "r²SCAN+rVV10 in VASP": -0.013}, "energy_deep_in_B_less_that_deep_in_A_eV": {"r²SCAN+rVV10": 0.0, "r²SCAN": 0.0, "PBEsol": 0.0, "LDA": 0.0, "HSE06": 0.0, "r²SCAN+rVV10 in VASP": -0.003}, "clean_wall's_barrier_eV": {"r²SCAN+rVV10": 2.042, "r²SCAN": 2.048, "PBEsol": 1.873, "LDA": 1.946, "HSE06": 2.017, "r²SCAN+rVV10 in VASP": 2.065}, "barrier_of_the_step_through_the_defect_upwards_and_downwards_eV": {"r²SCAN+rVV10": [2.264, 2.264], "r²SCAN": [2.273, 2.273], "PBEsol": [2.079, 2.079], "LDA": [2.154, 2.154], "HSE06": [2.265, 2.265], "r²SCAN+rVV10 in VASP": [2.273, 2.274]}, "highest_climb_to_pass_the_defect_upwards_and_downwards_eV": {"r²SCAN+rVV10": [2.347, 2.347], "r²SCAN": [2.354, 2.355], "PBEsol": [2.152, 2.151], "LDA": [2.234, 2.234], "HSE06": [2.342, 2.341], "r²SCAN+rVV10 in VASP": [2.358, 2.361]}, "agreement": "Every method puts the defect's binding energy to the wall within 0.02 of zero. The methods agree on the sign of the barrier of the step through the defect, as the mean of its two directions, less the clean wall's, and span 17% of the largest value. The methods agree on the sign of the highest climb to pass the defect, in the harder direction, less the clean wall's barrier, and span 14% of the largest value.", "as_the_wall_passes": {"states": ["defect deep in A", "wall 3.9 Å below the defect", "top of band 1", "wall 2.3 Å below the defect", "top of band 2", "wall 0.8 Å below the defect", "top of band 3", "wall 0.8 Å above the defect", "top of band 4", "wall 2.3 Å above the defect", "top of band 5", "wall 3.9 Å above the defect", "defect deep in B"], "energies_eV": {"r²SCAN+rVV10": [0.0, 0.012, 2.053, 0.013, 2.066, 0.084, 2.347, 0.084, 2.067, 0.013, 2.053, 0.012, 0.0], "r²SCAN": [0.0, 0.012, 2.059, 0.013, 2.073, 0.082, 2.354, 0.082, 2.073, 0.013, 2.059, 0.012, 0.0], "PBEsol": [0.0, 0.011, 1.881, 0.009, 1.889, 0.072, 2.152, 0.072, 1.889, 0.009, 1.881, 0.012, 0.0], "LDA": [0.0, 0.012, 1.954, 0.009, 1.962, 0.08, 2.234, 0.08, 1.962, 0.009, 1.954, 0.012, 0.0], "HSE06": [0.0, 0.012, 2.025, 0.008, 2.033, 0.077, 2.342, 0.077, 2.033, 0.008, 2.025, 0.012, 0.0], "r²SCAN+rVV10 in VASP": [0.0, 0.012, 2.081, 0.015, 2.098, 0.086, 2.358, 0.085, 2.099, 0.013, 2.082, 0.01, -0.003]}}, "in_r²SCAN+rVV10": {"clean_wall_energy_mJ_per_m2": 299, "single_domain": {"lattice_Å": {"a": 3.104, "c": 4.973}, "change_of_polarisation_as_the_wall_passes_by_Berry_phases_µC_per_cm2": 269.7}, "deep_in_A": {"Ge in place of Al": {"distances_to_the_nearest_counter_ions_Å": [1.87, 1.87, 1.87, 1.88, 3.08], "Bader_charge": 2.08}, "furthest_move_of_a_host_atom": "Al, by 0.04 Å"}, "deep_in_B": {"Ge in place of Al": {"distances_to_the_nearest_counter_ions_Å": [1.87, 1.87, 1.87, 1.88, 3.08], "Bader_charge": 2.08}, "furthest_move_of_a_host_atom": "Al, by 0.04 Å"}, "at_the_lowest_of_the_wall's_places": {"Ge in place of Al": {"distances_to_the_nearest_counter_ions_Å": [1.87, 1.87, 1.87, 1.88, 3.08], "Bader_charge": 2.08}, "furthest_move_of_a_host_atom": "Al, by 0.04 Å"}}, "from_the_last_filled_level_to_the_first_empty_one_on_the_k-mesh_deep_in_A_deep_in_B_and_at_the_lowest_place_eV": {"about": "The charged sheet bends the bands across this cell, which can narrow these by 1 eV or more, and in a squat cell its images can widen them. So they're neither the crystal's gap nor a lone defect's level.", "r²SCAN+rVV10": [5.03, 5.02, 4.97], "HSE06": [5.86, 5.85, 5.8], "with_the_walls_and_no_defect": {"r²SCAN+rVV10": 5.43, "HSE06": 6.19}}, "structure_in_r²SCAN+rVV10": {"about": "The atoms within 3.9 Å of the defect at the lowest of the wall's places, in Å from it.", "atoms": ["Ge 0.000 0.000 0.000", "N -0.595 -0.887 1.532", "N -0.595 1.772 -0.002", "N -0.600 -0.891 -1.532", "N 1.879 -0.002 -0.002", "N -3.080 -0.002 -0.003", "Al 2.494 1.818 0.000", "Al 2.494 -0.911 1.576", "Al 2.495 -0.914 -1.585", "Al -2.527 1.793 -0.001", "Al -2.527 -0.898 1.554", "Al -2.524 -0.902 -1.561", "Al -0.017 0.033 -3.104", "Al 0.000 2.698 1.576", "Al 0.000 -2.716 1.551", "Al 0.002 -2.712 -1.557", "Al 0.000 0.013 3.129", "Al 0.002 2.702 -1.584", "N -0.597 1.783 -3.081", "N 1.888 0.008 -3.079", "N 1.884 -2.684 -1.550", "N 1.889 -0.001 3.097", "N -0.598 1.790 3.099", "N 1.889 2.684 1.548", "N 1.883 2.687 -1.550", "N 1.889 -2.687 1.547", "N -0.597 -3.584 -0.002"]}, "run_times": ["r²SCAN+rVV10 relaxation of the unit cell in our DFT code, with starts or steps proposed by the learned potential PET-MAD, and its Berry phases (4 atoms): 26 s on 8 vCPUs (AMD EPYC).", "r²SCAN+rVV10 relaxations and elastic bands of a clean wall in our DFT code, with starts or steps proposed by the learned potential PET-MAD (60 atoms): 322 s on 8 vCPUs (AMD EPYC).", "r²SCAN+rVV10 single points in our DFT code, with a search for lower electronic states (60 atoms): 61 s on 8 vCPUs (AMD EPYC).", "r²SCAN+rVV10 relaxations and elastic bands of the clean wall in the defect's cell, in our DFT code, with starts or steps proposed by the learned potential PET-MAD (240 atoms): 3,493 s on 16 vCPUs (AMD EPYC).", "r²SCAN+rVV10 relaxations of the defect with the wall at one place, in our DFT code, with starts or steps proposed by the learned potential PET-MAD, 8 runs (240 atoms): 112 to 215 s each on 16 vCPUs (AMD EPYC, AMD EPYC 9755, AMD EPYC 9R45, Intel Xeon).", "r²SCAN+rVV10 relaxations in our DFT code, where the defect's forms at the wall's places differed, from each other's: 9 s on 16 vCPUs (Intel Xeon).", "r²SCAN+rVV10 elastic bands of one step of the wall, in our DFT code, with starts or steps proposed by the learned potential PET-MAD, 5 runs (240 atoms): 813 to 2,819 s each on 16 vCPUs (AMD EPYC, Intel Xeon, Intel Xeon 6975P-C).", "r²SCAN+rVV10 single points in our DFT code, with a search for lower electronic states, 2 runs (240 atoms): 378 to 683 s each on 16 vCPUs (AMD EPYC, Intel Xeon).", "r²SCAN relaxation of the unit cell in our DFT code, with starts or steps proposed by the learned potential PET-MAD, and its Berry phases (4 atoms): 22 s on 8 vCPUs (AMD EPYC).", "r²SCAN single points in our DFT code, with a search for lower electronic states, 2 runs (240 atoms): 807 to 844 s each on 16 vCPUs (AMD EPYC 9755, Intel Xeon).", "PBEsol relaxation of the unit cell in our DFT code, with starts or steps proposed by the learned potential PET-MAD, and its Berry phases (4 atoms): 20 s on 8 vCPUs (AMD EPYC).", "PBEsol single points in our DFT code, with a search for lower electronic states, 2 runs (240 atoms): 165 to 484 s each on 16 vCPUs (AMD EPYC, Intel Xeon 6975P-C).", "LDA relaxation of the unit cell in our DFT code, with starts or steps proposed by the learned potential PET-MAD, and its Berry phases (4 atoms): 17 s on 8 vCPUs (AMD EPYC).", "LDA single points in our DFT code, with a search for lower electronic states, 2 runs (240 atoms): 189 to 284 s each on 16 vCPUs (AMD EPYC).", "HSE06 relaxation of the unit cell in our DFT code, with starts or steps proposed by the learned potential PET-MAD (4 atoms): 19 s on 8 vCPUs (AMD EPYC).", "HSE06 single points in our DFT code, with a search for lower electronic states (240 atoms): 85 s on one H200.", "HSE06 single points in our DFT code, with a search for lower electronic states (240 atoms): 7,392 s on 16 vCPUs (Intel Xeon)."]}